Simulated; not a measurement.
{"formula": "SrLa2S2F4", "space_group": "I4/mmm", "property": "point defect", "of": {"defect": "Cl on S's site"}, "method": {"name": "DD-RSH-CAM supercell at one k-point, with the atoms held where r²SCAN left them after a search in PBEsol, and corrected for its size", "program": "VASP 6.6.1, with our DFT code for the band gap and the permittivities, and pydefect 0.10.1 for the correction", "known_error": "Seventeen donors' levels were 0.19 eV from measured ones on average, but the six deeper than 0.1 eV were 0.4 off and the worst 1.7."}, "notes": ["Charges from +1 to −1 were calculated, in a supercell of 81 atoms whose images lie 12.2 Å apart. There, at one mean-value k-point, away from Γ, VASP relaxed ten defect structures with PBEsol, and then, with r²SCAN, the best at each charge that the defect held. A relaxation stops, often at its first step in the second functional, once it is predicted to gain under 4 meV more in the first or 8 meV in the second, and that gain is counted. One that runs out of steps may have up to 50 meV left. The size correction (after Kumagai and Oba) uses a static permittivity of 11.3 to 14.9 by axis.", "Only the nearest neighbours are listed, so longer bonds may be left out.", "A shallow level's depth isn't the hybrid's own, since the model takes its mass and permittivity from the study in r²SCAN. In our tests on seven alkali halides, DD-RSH-CAM's gap was within 0.45 eV of the measured one in five, and 0.8 and 1.3 eV too wide in the two fluorides. So this gap may be too wide, and levels may lie nearer one edge or both than is given.", "The remaining notes are on the crystal's structure and ground state.", "The gap in r²SCAN is typically 20 to 30% too narrow, by our tests."], "caution": "Some of these results are doubtful; see the notes after them.", "structure": {"cell": {"a": 4.062, "c": 19.747}, "sites": [["Sr", "2a", 0, 0, 0], ["La", "4e", 0, 0, 0.345], ["S", "4e", 0, 0, 0.1966], ["F", "8g", 0, 0.5, 0.0726]], "relaxed_in": "r²SCAN", "starting_structure": "a calculated one, made by putting other elements into a structure from the Materials Project or the Crystallography Open Database and relaxing it with the learned potential PET-OMat"}, "values": {"host_band_gap_eV": 3.54, "stable_charges": [1, 0], "further_charges_may_be_stable": true, "transition_levels": [{"charges": "+1/0", "above_valence_band_eV": 3.5, "below_conduction_band_eV": 0.04, "kind": "shallow donor"}]}, "ground_state": {"method": "r²SCAN", "program": "our DFT code", "energy_above_hull_meV_per_atom": 1, "magnetic_order": "none"}, "notes_on_the_results": {"notes": ["VASP then ran DD-RSH-CAM on two of the defect's structures and on the perfect cell, with the atoms held. Those are the states that were stable in r²SCAN or might become so, and the hybrid hasn't tested any other charge. The valence-band top is the perfect cell's highest level, moved by r²SCAN's step from its k-point to the true top, and the gap of 3.5 eV is DD-RSH-CAM's by our DFT code. DD-RSH-CAM's share of exact exchange falls from 100% at short range to 24% at long range, which is the inverse of the crystal's electronic permittivity, and is half way between at 0.4 Å.", "As the Fermi level rises through the gap, the defect's charge goes from +1 to 0. (+1/0) is shallow: no deeper state of its electron was found, and a hydrogen-like model with a calculated band mass of 0.58 free-electron masses binds it by roughly 0.042 eV. No negative state was found to be stable in the gap.", "Counting from the valence-band top, the study from r²SCAN's energies, in HSE06's gap of 2.7 eV, has (+1/0) shallow, about 0.042 eV from the conduction-band bottom by a hydrogen-like model.", "At a charge of +1, it has 5 La at 3.06 Å, 4 F at 3.12 Å and 4 S at 3.52 Å, where S had 5 La at 2.93 to 2.99 Å, 4 F at 3.18 Å and 4 S at 3.56 Å.", "In DD-RSH-CAM some of the charge is in a band at a charge of 0, so that state is left out.", "Much of the conduction-band bottom lies on La, whose 4f levels r²SCAN misplaces, so the defect's levels are less sure than usual. At a charge of −1 the extra electrons spread widely from each of the search's usual starting structures that settled in PBEsol, whose conduction band lies too low. So four distorted starting structures were relaxed again at a k-point where that band lies 0.61 eV higher. None gave a settled structure with those electrons localised in the gap. A DX centre isn't ruled out.", "These further numbers aren't settled. A state at a charge of 0 isn't counted, since some of the charge is in a band. If it is counted, then by DD-RSH-CAM's own states, at +1 and 0, (+1/0) lies 0.10 eV below the conduction-band bottom. The energy of so spread an electron depends on the cell. At its one k-point, the perfect crystal's lowest empty level lies 0.44 eV above the conduction-band bottom, and the electron gains up to 0.37 eV by exchange with itself."]}, "run_times": {"this_property": ["Our DFT code, r²SCAN DFPT permittivity and Born charges with their ground state (9 atoms, 100 k-points, further k-points of its own for the field's response): 11 s on 16 vCPUs (AMD EPYC).", "Our DFT code, RPA@r²SCAN dielectric matrix at one q-point with its ground state (9 atoms, 9 k-points, 679 empty bands, 150 eV screening cutoff): 14 s on 16 vCPUs (Intel Xeon).", "Our DFT code, DD-RSH-CAM single point (9 atoms, 64 k-points): 7.1 min on 16 vCPUs (Intel Xeon).", "Our DFT code, DD-RSH-CAM's screened stand-in single point with band energies (9 atoms, 64 k-points, bands at 1 k-point): 6.8 min on 16 vCPUs (Intel Xeon).", "Our DFT code, r²SCAN single point (9 atoms, 64 k-points): 6 s on 4 vCPUs (Intel Xeon).", "Our DFT code, HSE06 single point with band energies (9 atoms, 64 k-points, bands at 1 k-point): 9.2 min on 16 vCPUs (Intel Xeon).", "Our DFT code, r²SCAN single point with band energies (9 atoms, 147 k-points, bands at 4 k-points): 8 s on 4 vCPUs (Intel Xeon).", "Our DFT code, r²SCAN DFPT Γ-point phonons, permittivity and Born charges with their ground state (9 atoms, 100 k-points, further k-points of its own for the field's response): 20 s on 16 vCPUs (AMD EPYC).", "pydefect, finite-size charge corrections, 11 runs: 2 to 4 s each on 4 vCPUs, summing to 28 s.", "Its runs, timed or not, include those on the perfect crystal, and the semilocal search for the defect's structures."]}}